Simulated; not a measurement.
{"formula": "PtN2", "space_group": "Pa-3", "property": "lattice thermal conductivity", "of": {"temperature_K": 600}, "method": {"name": "the phonons' Boltzmann equation with three-phonon, four-phonon and isotope scattering, and wave-like tunnelling between branches, on forces from r²SCAN", "program": "The DFT code, phono3py 4.13 and FourPhonon 1.3, with our own scripts for the force constants", "known_error": "In our test of r²SCAN near 300 K on 44 crystals that are bonded in three dimensions, it lay typically 13% above single crystals' measured values and 50% above polycrystals', and one in ten was off by a factor of 2."}, "notes": ["The conductivity is a mean over directions, for the perfect lattice as it is at 0 K, whether or not that survives to this temperature.", "The force constants were fitted to the forces in 62 randomly displaced supercells, with Born charges found by perturbation theory with r²SCAN.", "The strongest bonds set the cubic forces' share, which says little of a loosely held atom.", "The carriers' medians are weighted by the heat that each mode carries, and that of the free path needn't be the product of the other two. These medians follow whichever modes still carry the heat, so more scattering can raise them.", "Branches are counted from the lowest at each wavevector.", "The phonons' mesh has 729 wavevectors, and a listed mode's share of the heat is that of all its equivalent wavevectors together. The modes nearest Γ also stand for the longer waves that the mesh misses, so their shares, and those of the lowest frequencies, depend on the mesh.", "The grains' walls are taken to scatter every phonon.", "Wavevectors q are in the reciprocal axes of the conventional cell.", "The values leave out spin–orbit coupling.", "The remaining notes are on the crystal's structure and ground state.", "The gap in r²SCAN is typically 20 to 30% too narrow, by our tests."], "caution": "The crystal's structure or ground state is in some doubt; see the notes after the results.", "values": {"conductivity_W_per_m_K": 100, "isotopically_pure_conductivity_W_per_m_K": 100, "conductivity_in_100_nm_grains_W_per_m_K": 36, "frequency_below_which_heat_is_carried_in_100_nm_grains_cm-1": {"50%": 145, "90%": 533}, "percent_of_heat_by_the_lowest_three_branches_in_100_nm_grains": 64, "lattice_thermal_diffusivity_mm2_per_s": 27, "isochoric_heat_capacity_MJ_per_m3_K": 3.78, "heat_carriers": {"median_free_path_nm": 230, "median_speed_km_per_s": 3.7, "median_lifetime_ps": 49, "percent_of_heat_capacity_that_carries_half_the_heat": 2.1}, "frequency_below_which_heat_is_carried_cm-1": {"50%": 121, "90%": 221}, "percent_of_heat_by_frequency_cm-1": {"0 to 100": 34, "100 to 200": 54, "200 to 300": 7, "300 to 400": 0, "400 to 500": 0, "500 to 600": 4, "over 600": 1}, "percent_of_heat_by_branch": {"1": 39, "2": 21, "3": 20, "4": 4, "5": 1, "6": 0, "7 to 36": 13}, "modes_that_carry_the_most_heat": [{"branch": 2, "at": "q = (1/9, 0, 0)", "equivalent_wavevectors": 6, "frequency_cm-1": 26, "speed_km_per_s": 3.4, "lifetime_ps": 430, "percent_of_heat": 2.8}, {"branch": 3, "at": "q = (1/9, 1/9, 1/9)", "equivalent_wavevectors": 8, "frequency_cm-1": 82, "speed_km_per_s": 6.0, "lifetime_ps": 120, "percent_of_heat": 2.5}, {"branch": 3, "at": "q = (2/9, 1/9, 1/9)", "equivalent_wavevectors": 24, "frequency_cm-1": 121, "speed_km_per_s": 6.1, "lifetime_ps": 46, "percent_of_heat": 2.5}, {"branch": 3, "at": "q = (1/9, 1/9, 0)", "equivalent_wavevectors": 12, "frequency_cm-1": 71, "speed_km_per_s": 6.4, "lifetime_ps": 61, "percent_of_heat": 2.4}, {"branch": 1, "at": "q = (1/9, 0, 0)", "equivalent_wavevectors": 6, "frequency_cm-1": 26, "speed_km_per_s": 3.4, "lifetime_ps": 380, "percent_of_heat": 2.4}, {"branch": 3, "at": "q = (2/9, 2/9, 1/9)", "equivalent_wavevectors": 24, "frequency_cm-1": 142, "speed_km_per_s": 5.6, "lifetime_ps": 51, "percent_of_heat": 2.3}, {"branch": 1, "at": "q = (1/9, 1/9, 0)", "equivalent_wavevectors": 12, "frequency_cm-1": 36, "speed_km_per_s": 3.4, "lifetime_ps": 190, "percent_of_heat": 2.1}, {"branch": 1, "at": "q = (1/3, 0, 2/9)", "equivalent_wavevectors": 12, "frequency_cm-1": 98, "speed_km_per_s": 3.8, "lifetime_ps": 160, "percent_of_heat": 1.7}], "heat_capacity_weighted_anharmonic_linewidth_percent_of_frequency": 0.7, "cubic_forces_at_classical_thermal_displacements_percent_of_harmonic": 11, "four_phonon_percent_of_heat_carrying_phonons_scattering": 5, "tunnelling_percent_of_conductivity": 0}, "structure": {"cell": {"a": 4.82}, "sites": [["Pt", "4a", 0, 0, 0], ["N", "8c", 0.4151, 0.4151, 0.4151]], "relaxed_in": "r²SCAN", "starting_structure": "a calculated one from the Open Quantum Materials Database"}, "ground_state": {"method": "r²SCAN", "program": "dft", "energy_above_hull_meV_per_atom": 359, "magnetic_order": "none"}, "notes_on_the_results": {"notes": ["The conductivity would be 7% higher without four-phonon scattering, and 6% lower in the relaxation-time approximation.", "Our own correction for the longest sound waves, which phono3py's mesh samples poorly, gives 6% of the conductivity.", "By the fitted force constants, the lowest optical mode at Γ is 179 cm⁻¹, with 97% of its kinetic energy on Pt; and the lowest mode of the waves that double the cell, at X, is 124 cm⁻¹, moving the atoms mostly across the wavevector, with 90% of its kinetic energy on Pt and 10% on N.", "A separate calculation of its harmonic spectrum, by frozen waves, found no imaginary mode at its own wavevectors.", "The remaining notes are on the crystal's structure and ground state.", "Learned potentials relaxed some other structures of this formula and put them higher, and DFT didn't calculate them, so one may still be lower."]}, "run_times": {"this_property": ["Drawing of randomly displaced supercells: 1 s on 4 vCPUs (AMD EPYC).", "r²SCAN single point, 54 runs: from 8 s (48 atoms, 16 k-points) to 29 s (60 atoms, 25 k-points) on 16 vCPUs, summing to 12 min.", "r²SCAN single point, 12 runs (36 atoms): from 18 s (18 k-points) to 24 s (24 k-points) on 4 vCPUs (AMD EPYC), summing to 4.4 min.", "r²SCAN DFPT permittivity and Born charges with their ground state (12 atoms, 128 k-points, 432-point k-mesh for the density and further k-points of its own for the field's response): 38 s on 4 vCPUs (AMD EPYC).", "phono3py and FourPhonon, phonon Boltzmann transport with three-phonon scattering and randomly sampled four-phonon processes, after a fit of force constants to given forces (12 atoms, 729 three-phonon q-points): 85 s on 16 vCPUs (Intel Xeon).", "Together these used 3.9 vCPU-hours."]}}